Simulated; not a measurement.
{"step": "Co(tmeda)Cl2* + AlCl3* → Co(tmeda)Cl* + AlCl4*", "abbreviations": {"tmeda": "tetramethylethylenediamine, C6H16N2"}, "face": "CoAl(110)", "about": "Part of a network of reactions for the thermal atomic layer deposition of CoAl on itself. The slab was cut from the crystal at rev-vdW-DF2's lattice (a = 2.839 Å), and is 6.2 Å thick, with its lowest 50% of atoms held and Al and Co outermost. It's the face that NiAl and RhAl have lowest in rev-vdW-DF2, and its surface energy is 5% above that of CoAl's own lowest, (210), at the middle of the film's range of chemical potentials. In rev-vdW-DF2's tests of this slab with Cl, CO and an adatom, a finer k-mesh than the energies' moved an energy of adsorption by up to 0.02 eV (0.8%), a wider cell (where the site was the same) by 0.006 eV (0.3%), and more held layers by 0.04 eV (1.9%), where the percentages are of those energies' mean size. The clean slab has no moment in rev-vdW-DF2, but r²SCAN+rVV10 has a magnetic state that is 41 meV an atom lower, which isn't used.", "method": "Plane-wave PAW DFT in our DFT code. rev-vdW-DF2 made the structures and vibrations, from starts that learned potentials proposed, and r²SCAN+rVV10, optB88-vdW and RPBE are single points on those structures. optB88-vdW is close kin to rev-vdW-DF2, so their agreement shows little, and RPBE has no dispersion, so it binds large fragments too weakly. A star marks what is adsorbed. Each fragment is alone in its cell on a clean face, where a film that grows is crowded and rough. Energies are electronic, with no zero-point energy unless they say so. The slab is Al56Co56, with its lowest 56 atoms held, in a cell of 1.60 nm² by 25 Å, with a dipole correction. Its k-mesh is 2×2 shifted for structures and 2×2 shifted for energies, which are extrapolated from a Gaussian smearing of 0.2 eV. Each energy had a search for lower electronic states. rev-vdW-DF2's also tested for a magnet, and the other methods have spin only where it found one. Wavenumbers are with the slab held still, so by the reduced mass the stretch of a bond to one of its atoms is too low, by up to about half where that atom is much the lighter. Reactants and products are each at their lowest found, and apart, from runs that aren't among those timed here. For a metal complex that any cycle doses, a whole silane, H2, O2, O3 and N2O, that is only among the forms in which it lands from the gas. Atoms count as bonded within 1.22 times the sum of their covalent radii plus 0.1 Å, and hollows of different stacking aren't told apart.", "search": "The learned potential PET-MAD began 36 scans and 80 guesses with the bonds half made, and refined the lowest. Another learned potential climbed from 32 copies of the lowest tops. DFT tried 2 of the lowest paths, and a lower one may exist. Moves between sites and conformers are taken to be faster than the step. One calculator jumped between all these structures, which is the likely cause of any warning on its trajectory's energy.", "known_errors": ["Against 15 barriers of small molecules on Ru, Rh, Ir and NiAl, derived from measurements (three are those of functionals that match molecular beams, one of them RPBE), the mean absolute error was 0.41 eV (46% of the mean size) in rev-vdW-DF2, 0.50 (55%) in r²SCAN+rVV10, 0.35 (39%) in optB88-vdW and 0.16 (18%) in RPBE. On average rev-vdW-DF2 put the 7 from the gas 0.56 eV (77%) too low, the 5 splittings on the surface 0.29 eV (31%) too low and the 3 recombinations 0.28 eV (22%) too high. In rev-vdW-DF2, 29 differences between them of over 0.2 eV (0.87 on average) were 58% off, and 86% had the right sign. So rev-vdW-DF2 missed our pass mark (0.2 eV and 25%, with differences under 50% off and 85% right in sign). RPBE met it. Trends between faces are barely tested. No measured case had a halogen, a precursor or a large ligand, or was on Mo or a silicide.", "In all 26 whole reactions that were checked against tabulated enthalpies (of metal halides, carbonyls and RuO₄), all four methods put the way from the gaseous precursor to the film too far uphill, by a mean 1.6 to 1.9 eV a molecule (47% to 57% of the mean size). Their spread doesn't show this error, and how it's shared among the steps is unknown.", "A random 162 steps were searched again on PET-MAD alone, about three times as hard and from another seed. In rev-vdW-DF2 its top was over 0.1 eV lower (about 14% of a typical barrier) in 24, and that much higher in 11. Only 10 of the lower ones were converged saddles that lead to the products, and those were at most 0.5 eV lower.", "As a test of the program alone, VASP made r²SCAN+rVV10 single points on the same structures for 1099 steps of smaller fragments without spin. Its barriers differed from our DFT code's by a mean 0.004 eV (0.6% of their mean size), and by at most 0.03."], "outcome": "On the lowest proposed path DFT couldn't converge this step's saddle, so the barrier is only an estimate, which may be too high or too low. The top is no stationary point: DFT relaxed it with its reacting coordinates held where PET-MAD's path was highest, and with springs on any other bond within the adsorbate that was about to part. Its distances from the slab were held too, as a first relaxation slid away from that point or was otherwise unsound. ", "reaction_energy_eV": {"rev-vdW-DF2": -1.03, "optB88-vdW": -0.92, "RPBE": -0.73, "signs": "agree"}, "in_rev-vdW-DF2": {"apart": {"Co(tmeda)Cl2*": "Co to 1 Al and 1 Co; Cl to 2 Al and 1 Co; Cl to 1 Co", "AlCl3*": "Al to 2 Al and 1 Co; Cl to 1 Al; Cl to 1 Co", "AlCl4*": "Al to 2 Al and 2 Co; Cl to 1 Al and 2 Co (×2)", "Co(tmeda)Cl*": "Co to 2 Al and 1 Co; Cl to 1 Co"}, "at_the_top": {"bonds_to_the_slab_Å": {"Co1–Al(s)": [2.91], "Cl26–Co(s)": [2.3], "Cl26–Al(s)": [2.6], "Cl27–Co(s)": [2.26], "Al28–Co(s)": [2.45, 2.65], "Al28–Al(s)": [2.76, 3.09], "Cl31–Co(s)": [2.59], "Cl31–Al(s)": [2.75]}, "own_bonds_Å": {"Co1–N6": 2.01, "C2–N6": 1.49, "N6–C7": 1.49, "N6–C11": 1.5, "C11–C14": 1.5, "Co1–N17": 1.99, "C14–N17": 1.49, "N17–C18": 1.49, "N17–C22": 1.48, "Co1–Cl26": 2.31, "Co1–Cl27": 2.21, "Al28–Cl29": 2.21, "Al28–Cl30": 2.18, "Al28–Cl31": 2.26}, "bader_charge_e": -0.66, "bader_charges_e": {"Co1": 0.63, "C2": 0.29, "N6": -0.92, "C7": 0.26, "C11": 0.29, "C14": 0.29, "N17": -0.92, "C18": 0.28, "C22": 0.27, "Cl26": -0.6, "Cl27": -0.55, "Al28": 2.04, "Cl29": -0.82, "Cl30": -0.83, "Cl31": -0.78}, "work_function_eV": {"clean": 5.01, "with_it": 3.92}, "d_band_centre_of_the_bonded_atoms_when_clean_eV": -0.72, "moment_of_the_cell_μB": 0.5, "wavenumbers_cm-1": "23 32 41 46 53 56 74 80 85 90 92 108 114 123 150 156 168 193 206 217 220 225 241 247 249 270 278 292 301 324 330 336 337 383 403 418 439 443 457 488 499 595 759 791 925 935 963 977 981 1028 1049 1058 1073 1101 1139 1162 1188 1215 1218 1258 1270 1320 1338 1373 1375 1379 1400 1409 1413 1425 1428 1438 1439 1442 1444 1455 1465 2730 2896 2911 2912 2917 2924 2952 2967 2981 3006 3010 3017 3022 3054 3068 3077"}}, "notes": ["Whatever has over nine atoms other than H is in a wider cell than the rest. Each energy is taken against its own cell's clean slab.", "Past the top further bonds part, to give Co(tmeda)Cl* + AlCl3* + Cl*, so the path doesn't end at the equation's products, and any backward rate follows only from detailed balance."], "doubts": ["Some of these results are doubtful; see the notes after them."], "notes_on_the_results": {"doubts": ["Co(tmeda)Cl2* has a moment, but r²SCAN+rVV10 would make the whole slab a magnet. So that method ran without spin, and its energy includes rev-vdW-DF2's change with spin, of -0.65 eV.", "Co(tmeda)Cl2* has a moment in RPBE that differs from rev-vdW-DF2's by over 2 μB, so that energy may include the slab's own magnetism.", "AlCl4* is 0.68 eV higher in rev-vdW-DF2 in the lowest pose found with no bond past the usual limit.", "Co(tmeda)Cl* has a moment, but r²SCAN+rVV10 would make the whole slab a magnet. So that method ran without spin, and its energy includes rev-vdW-DF2's change with spin, of -0.22 eV.", "The top has a moment, but r²SCAN+rVV10 would make the whole slab a magnet. So that method ran without spin, and its energy includes rev-vdW-DF2's change with spin, of -0.01 eV.", "The top had the program's warning on its electronic state: unconfirmed state.", "The minimum just before the top, with the reactants side by side, lies 0.37 eV below them apart, so the barrier from there is that much higher."]}, "run_times": ["a search for a fragment's poses with the learned potential PET-MAD (139 atoms): 1,098 s on 16 vCPUs (AMD EPYC).", "a search for a step's saddles with the learned potential PET-MAD (143 atoms): 5,454 s on 16 vCPUs (Intel Xeon).", "rev-vdW-DF2 search for a saddle and its ends in our DFT code, with the learned potential PET-MAD choosing the steps (143 atoms): 40,880 s on 16 vCPUs (Intel Xeon).", "rev-vdW-DF2 relaxation of a slab in our DFT code (112 atoms): 90 s on 16 vCPUs (AMD EPYC).", "rev-vdW-DF2 single point on a slab in our DFT code, with a search for lower electronic states, 4 runs (112 to 143 atoms): 39 to 1,794 s each on 16 vCPUs (AMD EPYC, Intel Xeon).", "r²SCAN+rVV10 single point on a slab in our DFT code, with a search for lower electronic states, 2 runs (112 to 143 atoms): 229 to 270 s each on 16 vCPUs (AMD EPYC, Intel Xeon).", "optB88-vdW single point on a slab in our DFT code, with a search for lower electronic states, 2 runs (112 to 143 atoms): 59 to 4,268 s each on 16 vCPUs (AMD EPYC).", "RPBE single point on a slab in our DFT code, with a search for lower electronic states, 2 runs (112 to 143 atoms): 37 to 1,484 s each on 16 vCPUs (AMD EPYC).", "searches for saddles and their ends with a learned potential, and not DFT (143 atoms): 22 s on one shared H100.", "rev-vdW-DF2 relaxation of a held top in our DFT code, with the learned potential PET-MAD choosing the steps (143 atoms): 496 s on 16 vCPUs (Intel Xeon).", "rev-vdW-DF2 force constants of an adsorbate by finite differences in our DFT code, 6 runs (143 atoms): 1,344 to 2,804 s each on 16 vCPUs (AMD EPYC, Intel Xeon)."]}